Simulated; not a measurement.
{"property": "XPS core-level shifts at a defect", "host": "monoclinic HfO₂", "formula": "HfO2", "space_group": "P2_1/c", "defect": "N on a site of O next to Sn on a site of Hf", "symbol": "N_O–Sn_Hf(-1)", "charge": -1, "series": ["Core-level shifts of N in monoclinic HfO₂", "Core-level shifts of Sn in monoclinic HfO₂", "Core-level shifts of the host's atoms around a guest on a site of O next to Sn on a site of Hf in monoclinic HfO₂"], "method": "Every value is calculated by DFT, and not measured, in the plane-wave PAW program VASP 6.6.1. The cell has 144 sites, on a lattice from r²SCAN in our DFT code, with one mean-value k-point, a cutoff of 410 eV and the PAW files Hf_sv_GW, N, O and Sn_d. The start is the lowest state of this charge in an earlier search of many sites, shapes and spins, in r²SCAN and HSE06. Its relaxation is in the meta-GGA r²SCAN, as a closed shell. That state's bonds, charges and core levels are used to choose at most three atoms, within 5.5 Å of the defect. On that structure, r²SCAN, the screened hybrid HSE06 and the GGA PBEsol give each one's binding energy as the difference of two total energies (ΔSCF), without and with a whole core hole. Its electron leaves the cell, the valence electrons relax, and the atoms and the other core electrons are held. The hole has no spin, and there is no spin–orbit coupling. Such an energy holds a constant of the PAW file, so only its shift is given, from a reference in the same supercell. Our own code aligns each cell with the perfect one by its far atoms' core levels, and takes out the potential of a charged defect's images, as Kumagai and Oba's point charges (Phys. Rev. B 89, 195205) in the crystal's calculated static permittivity. Bader charges are from critic2, with the smooth valence density summed in the whole density's basins, so they can differ from all-electron ones. The warm-ups start from neutral atoms' density, which in a charged cell draws a harmless warning from VASP's mixer (BRMIX).", "definitions": "A positive shift is to a higher binding energy. It's that between two peaks of one sample, with one Fermi level, in the limit of few defects. A defect that moves the Fermi level also moves all the peaks together, which isn't counted. A charged defect's own potential is counted, with no screening by free carriers or by a nearby defect of the other sign. The initial-state part is from the Kohn–Sham core level in the ground state, and the screening part is the rest, which is negative where the electrons screen the hole better than at the reference. The final state is the one that an SCF with a closed shell reached, and there are no satellites, widths or intensities. Few atoms lie beside a dilute defect, so a shift doesn't show that its peak could be seen. A small v is a vacancy.", "lab_check": "This method missed its lab check, whose mark was a mean miss of 25%. On 36 shifts of a host's atom with one or two known bonds changed, r²SCAN's mean miss was 0.63 eV, or 56% of the measured shifts' mean size (59% in HSE06 and 52% in PBEsol). Of the 34 that were measured at 0.3 eV or more, it gave 33 the right sign and 1 almost no shift, but it gave the smaller shift of Si–H in silicon the wrong sign. All are lines of O, C, Si, Ge or As, so no metal's line was checked, and none was measured at a lone defect in a bulk crystal. They are of the same bond at a surface, at an interface or in a film, where its strain, screening and charge differ. Our shift was too large in 13 of the 14 where our defect was charged (mostly O–H), and too small in 15 of the 22 where it was neutral. On 6 shifts between two forms of a guest, mostly in heavily doped or implanted samples, r²SCAN's mean miss was 2.55 eV (89%), with every sign right. Most of that miss is from two shifts in SiO₂ between forms of opposite charge, which it made about 2.5 times too large.", "known_error": "In our tests in r²SCAN, a cell about twice as large moved 35 shifts at 16 charged defects by a mean 0.02 eV (1.5% of their mean size) and at most 0.08, and 12 shifts at 6 neutral ones by a mean 0.04 eV (6%) and at most 0.15, at a deep defect in silicon. A cutoff of 600 eV with harder PAW files for the light elements moved 20 shifts by a mean 0.01 eV (0.7%). Like atoms' core levels in the perfect cells differ by up to 0.04 eV, and mostly by under 0.01, so a shift of under 0.1 eV means little. Searching 61 defects again, with three times the random moves, found a lower state at 7 of their 183 stable charges (4%).", "notes": ["In our tests on a few gas molecules, this PAW file for Hf, with its frozen core, made Hf 4f shifts from the HfO₂ molecule's line about 0.3 eV (19%) larger than all-electron ΔSCF's in PySCF."], "lines": [{"line": "N 1s", "atom": "N1", "which": "the defect's own N", "neighbours_in_r²SCAN": "1 Sn at 2.06 Å, 3 Hf at 2.15 to 2.21 Å and 1 O at 2.57 Å", "Bader_charge_in_r²SCAN_e": -1.64, "against": "the line of N_O(-1) in the same crystal", "shift_eV": {"r²SCAN": 0.35, "HSE06": 0.38, "PBEsol": 0.34}, "agreement_between_methods": "The three methods agree on the sign. They span 0.04 eV, or 11% of their mean size.", "parts_in_r²SCAN_eV": {"initial_state": 0.43, "screening": -0.08}, "alignment_and_images_included_in_r²SCAN_eV": 0.02, "reference_sites_in_r²SCAN": [{"neighbours": "4 Hf at 2.10 to 2.17 Å and 4 O at 2.57 to 2.70 Å", "Bader_charge_e": -1.7}]}, {"line": "Sn 3d", "atom": "Sn2", "which": "the defect's own Sn", "neighbours_in_r²SCAN": "6 O at 2.05 to 2.54 Å and 1 N at 2.06 Å", "Bader_charge_in_r²SCAN_e": 2.46, "against": "the line of Sn_Hf(0) in the same crystal", "shift_eV": {"r²SCAN": -0.61, "HSE06": -0.65, "PBEsol": -0.57}, "agreement_between_methods": "The three methods agree on the sign. They span 0.08 eV, or 13% of their mean size.", "parts_in_r²SCAN_eV": {"initial_state": -0.52, "screening": -0.09}, "alignment_and_images_included_in_r²SCAN_eV": -0.18, "reference_sites_in_r²SCAN": [{"neighbours": "7 O at 2.04 to 2.39 Å", "Bader_charge_e": 2.56}]}, {"line": "Hf 4f", "atom": "Hf8", "which": "the Hf whose bonds the defect changes most, or one of several such, which is on or near a site of its own, 2.2 Å from the nearest part of the defect", "neighbours_in_r²SCAN": "6 O at 2.06 to 2.26 Å and 1 N at 2.19 Å", "Bader_charge_in_r²SCAN_e": 2.61, "against": "the line of Hf in the perfect crystal", "shift_eV": {"r²SCAN": -0.64, "HSE06": -0.66, "PBEsol": -0.6}, "agreement_between_methods": "The three methods agree on the sign. They span 0.06 eV, or 9% of their mean size.", "parts_in_r²SCAN_eV": {"initial_state": -0.55, "screening": -0.09}, "alignment_and_images_included_in_r²SCAN_eV": -0.15, "reference_sites_in_r²SCAN": [{"neighbours": "7 O at 2.04 to 2.25 Å", "Bader_charge_e": 2.65}]}], "structure_in_r²SCAN": {"shape": "One N lies on a 4-fold site of O, with 1 Sn at 2.06 Å, 3 Hf at 2.15 to 2.21 Å and 4 O at 2.57 to 2.72 Å. One Sn lies on a 7-fold site of Hf, with 6 O at 2.05 to 2.54 Å and 1 N at 2.06 Å. Those two atoms are 2.06 Å apart. The site of O that holds N is of kind 1 of 2, which has 4 Hf at 2.14 to 2.25 Å in the perfect crystal.", "largest_force_eV_per_Å": 0.03, "triplet_above_the_closed_shell_at_this_structure_and_k_point_eV": 4.25, "nearest_and_most_shifted_atoms": {"columns": "atom, x, y and z (Å from the defect's middle), Bader charge (e), and initial-state shift (eV; Hf 4f, N 1s, O 1s and Sn 3d) from its own site in the perfect crystal, or for one of the defect's own atoms from its reference", "rows": ["N1 -0.350 -0.653 -0.713 -1.64 +0.43", "Sn2 0.350 0.653 0.713 +2.46 -0.52", "O3 2.104 -0.361 1.015 -1.30 -0.14", "O4 1.443 2.234 -0.037 -1.30 -0.10", "O5 1.072 1.384 2.590 -1.29 -0.15", "Hf6 -1.887 -1.804 0.253 +2.60 -0.49", "O7 -1.235 1.826 1.629 -1.35 -0.16", "Hf8 -1.457 0.330 -2.324 +2.61 -0.55", "Hf9 0.703 -2.208 -1.880 +2.62 -0.31", "O10 -0.790 -0.829 1.960 -1.34 -0.23", "O11 -0.928 1.941 -1.064 -1.34 -0.69", "O12 -2.684 -1.182 -1.646 -1.29 -0.31", "O13 0.099 -0.800 -3.369 -1.35 -0.24", "O14 -0.834 -3.402 -0.931 -1.36 -0.20", "O15 2.478 -1.195 -1.634 -1.29 -0.18", "O16 1.505 -2.944 -0.021 -1.30 -0.22", "Hf17 0.717 2.895 -1.931 +2.64 -0.31", "O18 -3.632 -2.939 -0.034 -1.30 -0.27", "O19 1.907 -3.770 -2.631 -1.30 -0.30"]}, "references": {"N_O(-1)": "One N lies on a 4-fold site of O, with 4 Hf at 2.10 to 2.17 Å and 4 O at 2.57 to 2.70 Å. The site of O that holds N is of kind 1 of 2, which has 4 Hf at 2.14 to 2.25 Å in the perfect crystal.", "Sn_Hf(0)": "One Sn lies on a 7-fold site of Hf, with 7 O at 2.04 to 2.39 Å."}, "primitive_cell_Å": ["5.1136 0.0000 -0.0068", "0.0000 5.1816 0.0000", "-0.8647 0.0000 5.2237"], "supercell_matrix": [[-1, 2, -1], [1, 2, 1], [2, -1, -1]], "nearest_image_Å": 12.4}, "run_times": ["r²SCAN relaxation in VASP, with core levels and a triplet's single point, 3 runs (144 atoms): 472 to 1,025 s each on 16 vCPUs (AMD EPYC, Intel Xeon).", "r²SCAN relaxation of the perfect cell in VASP, with core levels and Bader charges (144 atoms): 341 s on 16 vCPUs (AMD EPYC).", "r²SCAN single point in VASP, and its Bader charges in critic2, 4 runs (144 atoms): 236 to 274 s each on 16 vCPUs (AMD EPYC, Intel Xeon).", "r²SCAN single points without a core hole and with each, in VASP, from a semilocal warm-up, 5 runs (144 atoms): 404 to 891 s each on 16 vCPUs (AMD EPYC).", "HSE06 single point without a core hole, in VASP, from a semilocal warm-up, 4 runs (144 atoms): 1,096 to 2,576 s each on 16 vCPUs (AMD EPYC, Intel Xeon).", "HSE06 single point with a core hole, in VASP, from a semilocal warm-up, 8 runs (144 atoms): 1,254 to 2,022 s each on 16 vCPUs (AMD EPYC, Intel Xeon).", "PBEsol single points without a core hole and with each, in VASP, from a semilocal warm-up, 5 runs (144 atoms): 199 to 556 s each on 16 vCPUs (AMD EPYC).", "PBEsol single point without a core hole, in VASP, from a semilocal warm-up (144 atoms): 222 s on 16 vCPUs (AMD EPYC)."]}